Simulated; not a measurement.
{"formula": "La4B6O15", "space_group": "C2/c", "property": "spin–orbit splittings at the band edges", "method": {"name": "r²SCAN with spin–orbit coupling", "program": "dft", "known_error": "In our tests on 11 semiconductors with no atom heavier than tellurium, r²SCAN's split-off energies were typically 5% under the measured ones (in Carrier and Wei, arXiv:cond-mat/0403409), while its gaps are usually too narrow, and its spin splittings have had only one test against measurement (Sakano et al., arXiv:1205.3005)."}, "notes": ["The bands, and so the gap, were made self-consistent with spin–orbit coupling, with no atom moved.", "The crystal has an inversion, which with time reversal keeps every level twofold, so no band's spins are split.", "Coordinates of k are in the reciprocal axes of the conventional cell.", "The remaining notes are on the crystal's structure and ground state.", "The gap in r²SCAN is typically 20 to 30% too narrow, by our tests."], "values": {"r²SCAN_gap_without_the_coupling_eV": 5.18, "r²SCAN_gap_with_the_coupling_eV": 5.18, "valence_top_at": "zone-boundary point k = (0.5, 0.5, −0.5)", "conduction_bottom_at": "Γ", "valence_spin_splitting_meV": 0, "valence_spin_splitting_coefficient_α_eV_Å": 0, "conduction_spin_splitting_meV": 0, "conduction_spin_splitting_coefficient_α_eV_Å": 0}, "structure": {"cell": {"a": 12.182, "b": 4.486, "c": 19.777, "beta": 97.54}, "sites": [["La", "8f", 0.1216, 0.2101, 0.0935], ["La", "8f", 0.1416, 0.2121, 0.3035], ["B", "8f", 0.06, 0.282, 0.6943], ["B", "8f", 0.1051, 0.2899, 0.9107], ["B", "8f", 0.1735, 0.1996, 0.4726], ["O", "4e", 0, 0.8452, 0.25], ["O", "8f", 0.0023, 0.1833, 0.6253], ["O", "8f", 0.0585, 0.3985, 0.1955], ["O", "8f", 0.0931, 0.3918, 0.4326], ["O", "8f", 0.1303, 0.1025, 0.972], ["O", "8f", 0.1698, 0.1508, 0.7012], ["O", "8f", 0.1873, 0.2702, 0.8642], ["O", "8f", 0.2091, 0.2864, 0.5461]], "relaxed_in": "r²SCAN", "starting_structure": "a calculated one from the Materials Project"}, "ground_state": {"method": "r²SCAN", "program": "dft", "energy_above_hull_meV_per_atom": 23, "magnetic_order": "none"}, "notes_on_the_results": {"notes": ["Without the coupling, neither edge is a threefold level that lies clear of the other bands, so no split-off energy is given."]}, "run_times": {"this_property": ["r²SCAN+SOC single point with band energies (50 atoms, 25 k-points, with a search for the band edges over many further k-points): 64 s on 16 vCPUs (Intel Xeon)."]}}